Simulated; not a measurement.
{"material": "amorphous Nb₂₁Bi₆Te₇₃ oxide", "family": "optical oxide films and glasses", "design": {"base": "Te", "second": "Bi", "second_percent": 6, "third": "Nb", "third_percent": 21, "fourth": null, "fourth_percent": 0}, "nominal_atomic_percent": {"Bi": 1.95, "Nb": 6.83, "O": 67.48, "Te": 23.74}, "method": "One cell of this glass, which learned potentials quenched from the melt and DFT then relaxed. One cell's values scatter about the glass's. Springs kept the hot anions from pairing. So fast a quench leaves more disorder than a real glass has, and the composition may really crystallise or unmix. VASP then calculated the cells in r²SCAN+rVV10 at one k-point, without spin. A cell counts as relaxed if no force is over 0.15 eV/Å. A learned potential proposes how the ions follow a strain or a field, and directions in which it slides are pinned. That can leave one cell's modulus a fifth too high. The moduli are Voigt's averages, an upper bound. Neighbours are counted within 1.32 times the cation's usual distance to its three nearest anions, and their means are over the cations. The mean bond length averages each kind of bond's median. The formation energy is from the elements' crystals and molecules, whose runs had their own cutoff and k-meshes, with no correction. The electrons' responses are plain r²SCAN's. The spectrum is of independent electrons on a finer mesh, with the empty bands raised by HSE06's shift. Tauc's line is fitted where α is 30,000 to 200,000 per cm, and no gap is given where it ends well below the cells' lowest transitions. The index is at 633 nm, from ε∞ in a finite field, with that spectrum's dispersion.", "check_against_measurements": {"summary": "Against measurements on dense films and bulk glasses of oxides and oxynitrides, this method's mean error, and its root-mean-square error in a change, were: density 1% low and 5% (45 cases); Young's modulus 18% low and 21% (29 cases); index 1% high and 3% (34 cases); dielectric constant κ 3% low and 37% (76 cases); Tauc gap 13% low and 23% (31 cases, and 1 with no value). Over amorphous materials of all sorts, they were 1% high and 2% for 50 bond lengths, and 1% high and 13% for 53 coordination numbers. No formation energy or thermal conductivity was compared.", "properties": {"density": {"bar": "met", "least_change_taken_as_resolved": "12%"}, "Young's modulus": {"bar": "missed, with an error in a change of 21% (23% among films), against a bar of 11% and 64% for predicting no change", "least_change_taken_as_resolved": "26%"}, "refractive index": {"bar": "missed, with an error in a change of 4.1% among films, against a bar of 3.5% and 19% for predicting no change", "least_change_taken_as_resolved": "7%"}, "dielectric constant κ": {"bar": "missed, with an error in a change of 37% (45% among films), against a bar of 15% and 90% for predicting no change", "least_change_taken_as_resolved": "57%"}, "Tauc gap": {"bar": "missed, with an error in a change of 23%, against a bar of 9% and 39% for predicting no change", "least_change_taken_as_resolved": "26%"}, "mean bond length": {"bar": "missed, with an error in a change of 2.7% among films, against a bar of 2% and 22% for predicting no change", "least_change_taken_as_resolved": "4%"}, "mean coordination number": {"bar": "missed, with an error in a change of 13% (15% among films), against a bar of 10% and 69% for predicting no change", "least_change_taken_as_resolved": "17%"}}}, "atoms_in_the_cell": {"Bi": 2, "Nb": 6, "O": 66, "Te": 24}, "density_g_per_cm3": 5.487, "youngs_modulus_gpa": 48.195, "mean_coordination": 4.594, "mean_bond_length_angstrom": 2.007, "formation_energy_ev_per_atom": -1.488, "static_dielectric_constant": 20.582, "refractive_index": 2.177, "tauc_gap_ev": 3.542, "bulk_modulus_gpa": 30.308, "shear_modulus_gpa": 19.513, "electronic_dielectric_constant": 4.464, "hse06_gap_between_levels_at_gamma_ev": 3.81, "failures": [], "structure_from_the_learned_potential": {"cubic_cell_side_angstrom": 11.379, "positions_angstrom": {"Bi": [[11.234, 0.829, 9.658], [11.262, 7.588, 8.83]], "Nb": [[6.779, 4.618, 3.202], [4.669, 0.939, 6.451], [2.881, 7.332, 6.827], [10.849, 2.926, 1.609], [3.366, 2.541, 9.775], [7.533, 1.929, 0.446]], "O": [[1.126, 2.77, 2.789], [4.06, 1.385, 8.541], [11.095, 4.77, 1.173], [3.588, 9.828, 4.055], [10.256, 7.844, 6.047], [1.673, 10.537, 10.296], [6.098, 2.545, 6.479], [5.971, 11.345, 7.379], [7.74, 0.461, 2.049], [3.86, 4.141, 11.18], [8.067, 5.475, 2.005], [1.797, 8.823, 7.752], [2.652, 4.958, 2.2], [9.869, 6.88, 3.557], [8.375, 0.459, 8.629], [7.518, 9.178, 7.846], [4.58, 6.333, 7.702], [10.288, 1.281, 2.71], [4.337, 7.085, 5.318], [8.068, 8.376, 2.704], [5.076, 3.887, 4.12], [1.898, 7.926, 5.327], [11.343, 0.156, 4.761], [5.693, 7.905, 9.582], [3.894, 4.163, 8.736], [3.745, 1.572, 11.376], [0.196, 1.935, 0.328], [0.571, 7.279, 1.297], [6.198, 9.329, 5.209], [7.115, 5.657, 4.579], [7.784, 2.787, 10.107], [9.281, 3.19, 5.995], [9.562, 9.734, 4.549], [1.062, 0.117, 7.896], [10.88, 5.998, 10.247], [3.253, 8.722, 1.136], [8.62, 4.653, 8.362], [1.02, 9.392, 3.365], [1.593, 2.366, 9.547], [5.201, 8.082, 2.867], [0.603, 5.423, 3.94], [5.172, 0.487, 4.672], [2.567, 5.361, 6.098], [0.576, 3.557, 5.662], [1.887, 6.309, 8.268], [6.277, 0.555, 11.103], [5.904, 9.463, 0.557], [10.082, 3.535, 3.666], [11.17, 5.428, 7.138], [3.568, 2.678, 6.113], [4.445, 0.022, 2.0], [8.4, 7.097, 9.114], [5.317, 5.225, 1.938], [9.993, 10.403, 7.233], [7.517, 7.293, 0.161], [6.299, 5.106, 9.637], [3.204, 11.183, 6.502], [9.126, 0.506, 11.248], [6.259, 2.961, 1.254], [10.686, 9.052, 10.551], [4.256, 8.763, 7.188], [10.451, 10.225, 1.973], [8.994, 2.933, 1.146], [1.6, 7.753, 10.348], [10.26, 2.535, 8.672], [7.529, 2.902, 3.675]], "Te": [[5.417, 10.293, 3.521], [7.378, 8.573, 9.963], [0.981, 9.154, 0.153], [2.564, 8.284, 3.508], [0.404, 11.358, 2.926], [8.198, 5.383, 10.042], [8.44, 2.612, 8.24], [9.054, 2.059, 4.406], [11.1, 9.736, 5.86], [2.6, 10.529, 8.324], [9.059, 7.064, 1.705], [7.899, 10.868, 7.088], [5.742, 7.871, 6.367], [0.954, 5.849, 0.147], [4.172, 3.72, 1.615], [8.732, 10.532, 1.101], [1.951, 4.088, 3.89], [4.959, 7.842, 1.037], [4.956, 3.987, 6.027], [10.465, 4.833, 5.251], [1.432, 4.478, 7.376], [4.538, 5.843, 9.523], [4.603, 11.144, 0.138], [8.785, 7.972, 4.713]]}}, "structure_relaxed_by_dft": {"cubic_cell_side_angstrom": 11.552, "positions_angstrom": {"Bi": [[11.499, 1.035, 9.928], [11.447, 7.834, 9.029]], "Nb": [[7.019, 4.336, 3.032], [4.809, 1.181, 6.797], [2.854, 7.675, 6.946], [11.201, 2.862, 1.752], [3.468, 2.739, 10.028], [7.831, 1.861, 0.405]], "O": [[1.279, 2.975, 2.973], [4.224, 1.698, 8.699], [11.446, 4.623, 1.001], [3.617, 10.164, 4.148], [9.258, 7.515, 5.931], [1.355, 10.687, 10.451], [6.238, 2.82, 6.649], [6.292, 0.33, 7.528], [8.07, 0.43, 2.059], [3.898, 4.252, 11.45], [8.241, 5.183, 1.735], [1.741, 9.168, 7.864], [2.803, 5.119, 2.266], [9.633, 6.897, 3.432], [8.953, 0.387, 8.557], [7.406, 9.524, 8.121], [4.559, 6.554, 7.877], [10.673, 1.309, 3.095], [4.389, 7.494, 5.563], [7.735, 7.927, 2.248], [5.338, 3.862, 4.117], [1.972, 8.273, 5.434], [11.181, 10.963, 4.853], [5.848, 8.056, 9.711], [3.848, 4.412, 9.001], [3.952, 1.641, 11.525], [0.433, 1.679, 0.678], [0.536, 7.274, 1.234], [6.108, 9.756, 5.587], [7.529, 5.505, 4.34], [8.007, 2.676, 10.199], [9.569, 3.359, 6.059], [9.091, 9.434, 4.289], [1.039, 0.338, 8.118], [11.118, 6.089, 10.309], [3.481, 8.799, 1.423], [8.535, 4.658, 8.29], [1.221, 9.413, 3.181], [1.68, 2.535, 9.891], [5.349, 8.407, 3.192], [0.588, 5.627, 3.919], [5.127, 0.701, 4.915], [2.53, 5.684, 6.218], [0.627, 3.827, 5.7], [1.788, 6.62, 8.347], [6.439, 0.562, 11.346], [6.083, 9.683, 0.725], [10.25, 3.612, 3.695], [11.3, 5.736, 7.09], [3.728, 2.92, 6.209], [4.657, 0.183, 2.137], [8.486, 7.172, 9.014], [5.526, 5.155, 1.93], [9.967, 9.91, 7.08], [7.706, 7.103, 11.393], [6.347, 5.193, 9.67], [3.362, 11.523, 6.847], [9.307, 0.263, 11.354], [6.679, 2.904, 1.359], [10.75, 9.048, 10.923], [4.231, 9.037, 7.541], [10.807, 10.502, 1.961], [9.41, 2.694, 1.096], [1.596, 7.982, 10.479], [10.464, 2.76, 8.843], [7.782, 2.706, 3.755]], "Te": [[5.46, 10.72, 3.843], [7.575, 8.618, 10.027], [0.917, 9.265, 0.185], [2.832, 8.488, 3.583], [0.478, 11.326, 3.23], [8.25, 5.476, 9.987], [8.686, 2.655, 8.332], [9.377, 2.086, 4.552], [10.561, 9.067, 5.519], [2.511, 10.822, 8.51], [9.121, 6.843, 1.517], [8.12, 11.01, 7.175], [5.75, 8.243, 6.705], [0.975, 5.907, 0.058], [4.16, 3.856, 1.708], [8.999, 10.617, 1.187], [1.976, 4.358, 4.043], [5.275, 8.08, 1.354], [5.127, 4.171, 5.995], [10.585, 4.988, 5.252], [1.38, 4.826, 7.472], [4.629, 6.059, 9.674], [4.772, 11.397, 0.295], [8.088, 7.657, 4.373]]}}, "run_times": ["melt and quench on the learned potential PET-MAD-S 1.6 (with VASP's single points, to correct its pressure), 6 runs (98 to 102 atoms): 4,016 to 4,858 s each on 4 vCPUs (Intel Xeon).", "r²SCAN+rVV10 relaxation in VASP, 6 runs (98 to 102 atoms): 538 to 2,658 s each on 16 vCPUs (AMD EPYC).", "r²SCAN response to a field in VASP, 4 runs (98 to 102 atoms): 2,213 to 3,936 s each on 16 vCPUs (AMD EPYC).", "r²SCAN+rVV10 force constants in VASP, 4 runs (98 to 102 atoms): 483 to 902 s each on 16 vCPUs (AMD EPYC).", "r²SCAN+rVV10 elastic constants in VASP, 6 runs (98 to 102 atoms): 678 to 3,002 s each on 16 vCPUs (AMD EPYC).", "HSE06 levels in VASP, 4 runs (98 to 102 atoms): 234 to 333 s each on 16 vCPUs (AMD EPYC).", "r²SCAN optical spectrum in VASP, 4 runs (98 to 102 atoms): 842 to 1,500 s each on 16 vCPUs (AMD EPYC).", "r²SCAN response to a field in VASP (again, by damped steps, as the Born charges had missed their sum rule) (102 atoms): 6,031 s on 16 vCPUs (AMD EPYC)."]}